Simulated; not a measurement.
{"formula": "Y3Au2Si3", "space_group": "Cmcm", "property": "magnetic moments under pressure", "method": {"name": "r²SCAN, from cells of slightly less and more volume with the shape and atoms relaxed, at 0 K", "program": "dft", "known_error": "In our tests of r²SCAN on three strongly magnetic metals, the net moment's fall with pressure was within 12% of the measured one in two of them, but three times too small in YFe₂, and in 29 crystals whose d ln m/d ln V was 1 or more, another meta-GGA found no magnetic order in half, and typically differed by a factor of two in the rest."}, "notes": ["The values leave out spin–orbit coupling.", "The remaining notes are on the crystal's structure and ground state.", "r²SCAN can give a metal moments that are too large, or that the real one lacks, and can choose the wrong order."], "caution": "The crystal's structure or ground state is in some doubt; see the notes after the results.", "structure": {"cell": {"a": 4.272, "b": 10.645, "c": 14.199}, "sites": [["Y", "4c", 0, 0.1312, 0.25], ["Y", "8f", 0, 0.416, 0.1152], ["Au", "8f", 0, 0.2931, 0.5948], ["Si", "4c", 0, 0.8413, 0.25], ["Si", "8f", 0, 0.1006, 0.0398]], "relaxed_in": "r²SCAN", "starting_structure": "a calculated one from the Alexandria database"}, "values": {"log_moment_slope_with_log_volume": 0.44, "hydrostatic_bulk_modulus_GPa": 102}, "ground_state": {"method": "r²SCAN", "program": "dft", "energy_above_hull_meV_per_atom": 52, "magnetic_order": "ferromagnetic", "kind_of_order_is_decided_in_this_method": false}, "notes_on_the_results": {"notes": ["With 2% less and more volume (steps of 0.02 in ln V), and the shape and atoms relaxed, in the same magnetic order, the pressure changes by +2.15 and −1.94 GPa, which is a bulk modulus of 102 GPa. Each 1% of volume changes a by 0.31%, b by 0.30% and c by 0.39%.", "The integral of the spin density's size, which is 0.15 μB per atom, changes by −1.08% when squeezed and by +0.69% when stretched, so d ln m/d ln V is 0.44. The net moment changes by −0.012 and +0.006 μB per formula unit.", "The remaining notes are on the crystal's structure and ground state.", "The magnetic order is undecided, since the lowest states are too close to rank with confidence."]}, "run_times": {"this_property": ["r²SCAN relaxation in a fixed cell, 8 runs (16 atoms, 288 k-points, spin-polarised): from 46 s (3 steps) to 2.2 min (5 steps) on 16 vCPUs (Intel Xeon), summing to 11 min."]}}